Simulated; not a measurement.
{"series": "Ions by the loss of O from IrO2Hₙ, in the gas", "what_changes": "the number of H ligands, n", "about": "These values are gathered from the members' own records, and the series may have further members that aren't given here. A pair of members is compared in the methods that have both. The methods disagree on it if two put it in opposite orders, each by more than any stated margin, and it's otherwise too close to tell if one is within that margin. Signs are counted likewise. A percentage is null where the mean size is within the margin. Agreement between methods doesn't show that they're right.", "quantities": [{"quantity": "the threshold at 0 K of dissociative attachment, with the electron on what is lost, in eV", "methods_and_checks": ["A threshold is the least energy that an electron has to bring for the parts at rest, with no barrier or resonance calculated, and a negative one means that the step gives out energy. Single points in PySCF, in a triple-zeta basis with diffuse functions (quadruple zeta for CCSD(T)), on ωB97X-D3(BJ) structures, with a shared spin–orbit shift and, unless the value is vertical, zero-point energy. A member may never have been made. Each ion has the lowest form that any start reached. Other isomers weren't searched for, and may lie lower. Thresholds of attachment aren't checked against measurements."], "members": [{"member": "e⁻ + IrO2 → IrO + O⁻", "note": "The methods disagree on the spin of IrO: the doublet is lower in r²SCAN-D4, by up to 0.04 eV. The relaxed IrO is taken as the quartet in every method. ωB97M-V is 0.58 eV from CCSD(T) for this value, so the main value is unsure. Its own record has more doubts.", "ωB97M-V": 3.76, "PBE0-D3(BJ)": 3.91, "r²SCAN-D4": 4.29, "B2GP-PLYP-D3(BJ)": 4.4, "CCSD(T)": 4.34}, {"member": "e⁻ + IrO2H → Ir(O)H + O⁻", "note": "ωB97M-V is 0.53 eV from CCSD(T) for this value, so the main value is unsure. CCSD(T) is unsure, since its triples move it by 0.69 eV for this value.", "ωB97M-V": 4.19, "PBE0-D3(BJ)": 4.33, "r²SCAN-D4": 4.64, "B2GP-PLYP-D3(BJ)": 4.88, "CCSD(T)": 4.73}, {"member": "e⁻ + IrO2H2 → Ir(O)H2 + O⁻", "note": "ωB97M-V is 0.41 eV from CCSD(T) for this value, so the main value is unsure.", "ωB97M-V": 3.09, "PBE0-D3(BJ)": 3.37, "r²SCAN-D4": 3.73, "B2GP-PLYP-D3(BJ)": 3.61, "CCSD(T)": 3.5}], "agreement": {"margin": 0.05, "all methods": {"on_each_member's_sign": {"agree": 3, "disagree": 0}, "on_each_pair's_order": {"agree": 3, "disagree": 0}}, "PBE0-D3(BJ) against ωB97M-V": {"on_each_member's_sign": {"agree": 3, "disagree": 0}, "on_each_pair's_order": {"agree": 3, "disagree": 0}, "mean_difference": 0.19, "mean_absolute_difference_as_percent_of_the_mean_size": 5.2, "mean_absolute_difference_in_changes_between_members_as_percent_of_their_mean_size": 12.7}, "r²SCAN-D4 against ωB97M-V": {"on_each_member's_sign": {"agree": 3, "disagree": 0}, "on_each_pair's_order": {"agree": 3, "disagree": 0}, "mean_difference": 0.54, "mean_absolute_difference_as_percent_of_the_mean_size": 14.7, "mean_absolute_difference_in_changes_between_members_as_percent_of_their_mean_size": 17.3}, "B2GP-PLYP-D3(BJ) against ωB97M-V": {"on_each_member's_sign": {"agree": 3, "disagree": 0}, "on_each_pair's_order": {"agree": 3, "disagree": 0}, "mean_difference": 0.617, "mean_absolute_difference_as_percent_of_the_mean_size": 16.8, "mean_absolute_difference_in_changes_between_members_as_percent_of_their_mean_size": 15.5}, "CCSD(T) against ωB97M-V": {"on_each_member's_sign": {"agree": 3, "disagree": 0}, "on_each_pair's_order": {"agree": 3, "disagree": 0}, "mean_difference": 0.51, "mean_absolute_difference_as_percent_of_the_mean_size": 13.9, "mean_absolute_difference_in_changes_between_members_as_percent_of_their_mean_size": 15.5}}}, {"quantity": "the threshold at 0 K of dissociative ionisation, in eV", "methods_and_checks": ["A threshold is the least energy that an electron has to bring for the parts at rest, with no barrier or resonance calculated, and a negative one means that the step gives out energy. Single points in PySCF, in a triple-zeta basis with diffuse functions (quadruple zeta for CCSD(T)), on ωB97X-D3(BJ) structures, with a shared spin–orbit shift and, unless the value is vertical, zero-point energy. A member may never have been made. Each ion has the lowest form that any start reached. Other isomers weren't searched for, and may lie lower. The check that follows covers only the members that are marked as within it. On 16 measured thresholds of dissociative ionisation (of halomethanes, three hydrides and three carbonyls), ωB97M-V is off by a mean of 0.25 eV (2.1%), which passes the limit of 3% that was set beforehand, as do its trends."], "members": [{"member": "e⁻ + IrO2 → IrO⁺ + O + 2 e⁻", "note": "ωB97M-V is 0.40 eV from CCSD(T) for this value, so the main value is unsure. CCSD(T) is unsure, since its triples move it by 1.09 eV for this value. Its own record has more doubts.", "ωB97M-V": 14.59, "PBE0-D3(BJ)": 14.55, "r²SCAN-D4": 14.92, "B2GP-PLYP-D3(BJ)": 15.24, "CCSD(T)": 15.0}, {"member": "e⁻ + IrO2H → Ir(O)H⁺ + O + 2 e⁻", "note": "ωB97M-V is 0.49 eV from CCSD(T) for this value, so the main value is unsure. CCSD(T) is unsure, since its triples move it by 1.04 eV for this value.", "ωB97M-V": 15.01, "PBE0-D3(BJ)": 15.0, "r²SCAN-D4": 15.47, "B2GP-PLYP-D3(BJ)": 15.73, "CCSD(T)": 15.5}, {"member": "e⁻ + IrO2H2 → Ir(O)H2⁺ + O + 2 e⁻", "note": "CCSD(T) is unsure, since its triples move it by 0.79 eV for this value.", "ωB97M-V": 13.72, "PBE0-D3(BJ)": 13.78, "r²SCAN-D4": 14.24, "B2GP-PLYP-D3(BJ)": 14.16, "CCSD(T)": 13.99}], "agreement": {"margin": 0.05, "all methods": {"on_each_member's_sign": {"agree": 3, "disagree": 0}, "on_each_pair's_order": {"agree": 3, "disagree": 0}}, "PBE0-D3(BJ) against ωB97M-V": {"on_each_member's_sign": {"agree": 3, "disagree": 0}, "on_each_pair's_order": {"agree": 3, "disagree": 0}, "mean_difference": 0.00333, "mean_absolute_difference_as_percent_of_the_mean_size": 0.3, "mean_absolute_difference_in_changes_between_members_as_percent_of_their_mean_size": 7.8}, "r²SCAN-D4 against ωB97M-V": {"on_each_member's_sign": {"agree": 3, "disagree": 0}, "on_each_pair's_order": {"agree": 3, "disagree": 0}, "mean_difference": 0.437, "mean_absolute_difference_as_percent_of_the_mean_size": 3.0, "mean_absolute_difference_in_changes_between_members_as_percent_of_their_mean_size": 14.7}, "B2GP-PLYP-D3(BJ) against ωB97M-V": {"on_each_member's_sign": {"agree": 3, "disagree": 0}, "on_each_pair's_order": {"agree": 3, "disagree": 0}, "mean_difference": 0.603, "mean_absolute_difference_as_percent_of_the_mean_size": 4.2, "mean_absolute_difference_in_changes_between_members_as_percent_of_their_mean_size": 21.7}, "CCSD(T) against ωB97M-V": {"on_each_member's_sign": {"agree": 3, "disagree": 0}, "on_each_pair's_order": {"agree": 3, "disagree": 0}, "mean_difference": 0.39, "mean_absolute_difference_as_percent_of_the_mean_size": 2.7, "mean_absolute_difference_in_changes_between_members_as_percent_of_their_mean_size": 17.1}}}, {"quantity": "the threshold at 0 K of dissociative attachment, with the electron on what remains, in eV", "methods_and_checks": ["A threshold is the least energy that an electron has to bring for the parts at rest, with no barrier or resonance calculated, and a negative one means that the step gives out energy. Single points in PySCF, in a triple-zeta basis with diffuse functions (quadruple zeta for CCSD(T)), on ωB97X-D3(BJ) structures, with a shared spin–orbit shift and, unless the value is vertical, zero-point energy. A member may never have been made. Each ion has the lowest form that any start reached. Other isomers weren't searched for, and may lie lower. Thresholds of attachment aren't checked against measurements."], "members": [{"member": "e⁻ + IrO2 → IrO⁻ + O", "note": "CCSD(T) is unsure, since its triples move it by 0.69 eV for this value.", "ωB97M-V": 3.34, "PBE0-D3(BJ)": 3.31, "r²SCAN-D4": 3.56, "B2GP-PLYP-D3(BJ)": 3.76, "CCSD(T)": 3.54}, {"member": "e⁻ + IrO2H → Ir(O)H⁻ + O", "note": "ωB97M-V is 0.39 eV from CCSD(T) for this value, so the main value is unsure. CCSD(T) is unsure, since its triples move it by 0.73 eV for this value.", "ωB97M-V": 3.59, "PBE0-D3(BJ)": 3.72, "r²SCAN-D4": 4.15, "B2GP-PLYP-D3(BJ)": 4.21, "CCSD(T)": 3.99}, {"member": "e⁻ + IrO2H2 → Ir(O)H2⁻ + O", "ωB97M-V": 2.39, "PBE0-D3(BJ)": 2.68, "r²SCAN-D4": 3.18, "B2GP-PLYP-D3(BJ)": 2.81, "CCSD(T)": 2.6}], "agreement": {"margin": 0.05, "all methods": {"on_each_member's_sign": {"agree": 3, "disagree": 0}, "on_each_pair's_order": {"agree": 3, "disagree": 0}}, "PBE0-D3(BJ) against ωB97M-V": {"on_each_member's_sign": {"agree": 3, "disagree": 0}, "on_each_pair's_order": {"agree": 3, "disagree": 0}, "mean_difference": 0.13, "mean_absolute_difference_as_percent_of_the_mean_size": 4.8, "mean_absolute_difference_in_changes_between_members_as_percent_of_their_mean_size": 26.7}, "r²SCAN-D4 against ωB97M-V": {"on_each_member's_sign": {"agree": 3, "disagree": 0}, "on_each_pair's_order": {"agree": 3, "disagree": 0}, "mean_difference": 0.523, "mean_absolute_difference_as_percent_of_the_mean_size": 16.8, "mean_absolute_difference_in_changes_between_members_as_percent_of_their_mean_size": 47.5}, "B2GP-PLYP-D3(BJ) against ωB97M-V": {"on_each_member's_sign": {"agree": 3, "disagree": 0}, "on_each_pair's_order": {"agree": 3, "disagree": 0}, "mean_difference": 0.487, "mean_absolute_difference_as_percent_of_the_mean_size": 15.7, "mean_absolute_difference_in_changes_between_members_as_percent_of_their_mean_size": 16.7}, "CCSD(T) against ωB97M-V": {"on_each_member's_sign": {"agree": 3, "disagree": 0}, "on_each_pair's_order": {"agree": 3, "disagree": 0}, "mean_difference": 0.27, "mean_absolute_difference_as_percent_of_the_mean_size": 8.7, "mean_absolute_difference_in_changes_between_members_as_percent_of_their_mean_size": 16.7}}}]}